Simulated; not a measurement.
{"formula": "YbCr2Al20", "space_group": "Fd-3m", "property": "barrier to an atom's migration", "of": {"atom": "Al", "mechanism": "interstitial", "path": "the easiest that leads in all three directions"}, "method": {"name": "r²SCAN in a supercell, on paths from nudged elastic bands in the learned potential PET-OMat", "program": "The DFT code, with UPET 0.3.1 and ASE 3.30 for the paths", "known_error": ""}, "notes": ["The barrier is the least energy, above the lowest form of one isolated interstitial, at which the hops that were found join into one network in three directions. The energy to make the interstitial, its binding to other defects, and zero-point motion are left out.", "The supercell has 46 atoms and repeats every 10.1 Å, with the crystal's lattice held. The interstitial is neutral, since the crystal is a metal.", "The potential's own figures, the hops' lengths and the size corrections come from structures that the learned potential PET-OMat relaxed and DFT didn't. The potential was trained on PBE.", "Each energy has its own size correction, for the strain between the defect and its periodic copies, which the potential finds in a cell of 276 atoms.", "An element's sites are numbered in the order in which the structure lists them.", "The search follows a limited number of forms and hops, and can miss a lower path.", "Fixed settings of the search for hops, unless a run says otherwise: BFGS relaxes the defect's forms to 0.015 eV/Å or for 150 steps, whichever comes first. Each hop is first relaxed halfway along, in up to 5 of the roomiest ways past the atoms in between. Only hops that may bear on a barrier, and a few more, get a band, by one of those ways. Another way gets one only if its middle lies below that band's top, so a lower way can be missed. A band starts with 5 to 9 images between its ends, and has springs of 1 eV/Å² and the improved tangent. FIRE moves it to 0.3 eV/Å or for 25 steps, and then, with its top image climbing and looser limits for the others, to 0.04 eV/Å or for 80 steps. A band that passes a resting place is split there. A top image that hasn't settled is then moved on its own, by BFGS. A hop is given up if its ends relax to other places, if over 0.12 eV/Å is left on its top image, or if an atom jumps over 2.2 Å between images. In a larger cell BFGS relaxes each form and saddle to 0.01 eV/Å or for 110 steps, with a saddle kept from moving along its unstable mode, or along its band if none is found. It counts as lost there if its fastest atom's distance to one of its 4 nearest neighbours changes by over 0.3 Å. Any band still running 120 minutes into the search is stopped, and so is any relaxation at 180 minutes.", "Fixed settings of the denser bands in PET-OMat: up to 12 hops that still have no saddle, and may decide the easiest path or the barrier that was asked for, get such bands from two starts, and keep the lower. Those have 7 to 35 images between their ends, whatever number the run has set, and springs of 5 eV/Å². FIRE moves them whole for up to 250 steps, and only then do their top images climb, by BFGS. They are given up 220 minutes into the search, and in this potential the search's other two limits on time are 180 minutes longer than usual.", "Fixed settings of DFT's correction of a hop: it takes up to 10 quasi-Newton steps, which start from the potential's force constants and move no atom over 0.2 Å. They end once the next is predicted to change the energy by under 0.02 eV, or 0.06 after the last that is allowed, and that change is added. A saddle whose first forces reach 0.15 eV/Å (rms) is also tested by a step off it, if any step is left.", "The values leave out spin–orbit coupling.", "The remaining notes are on the crystal's structure and ground state.", "r²SCAN binds trivalent Yb too weakly, by about 0.6 eV for each Yb atom beyond its usual error, and divalent YbCl₂ by 0.4, in our tests against measurement. It also puts Yb's filled 4f levels too high, which narrows the gap of a compound of divalent Yb or closes it.", "r²SCAN can give a metal moments that are too large, or that the real one lacks, and can choose the wrong order."], "values": {"barrier_in_all_three_directions_eV": 0.2, "hops_calculated_in_DFT": [{"between": "two like forms of the interstitial", "atoms_move_in_step": false, "atoms_move_by_Å": [2.76, 2.75, 1.19, 1.18], "saddle_above_the_lowest_form_eV": 0.2}, {"between": "two like forms of the interstitial", "only_turns_in_place": true, "atoms_move_by_Å": [1.2, 1.2], "saddle_above_the_lowest_form_eV": 0.23}], "neighbours_of_the_atom_that_moves_farthest": {"at_the_limiting_saddle": "5 Al at 2.35 to 2.58 Å, 3 more Al at 3.03 Å and 2 Yb at 3.26 Å", "nearest_other_atom_there": "Al at 3.48 Å", "nearest_Al_when_it_is_on_its_lattice_site": "10 at 2.69 to 3.07 Å"}, "size_correction_in_the_barrier_eV": 0.1, "by_the_learned_potential_alone": {"barrier_in_all_three_directions_eV": 0.23, "energies_along_the_limiting_hop_without_size_correction_eV": [0.0, 0.08, 0.11, 0.04, 0.05, 0.06, 0.09, 0.13, 0.01], "limiting_hop_bows_by_Å": 0.8}}, "structure": {"origin_choice": 2, "cell": {"a": 14.33}, "sites": [["Yb", "8a", 0.125, 0.125, 0.125], ["Cr", "16d", 0.5, 0.5, 0.5], ["Al", "16c", 0, 0, 0], ["Al", "48f", 0.4882, 0.125, 0.125], ["Al", "96g", 0.0587, 0.0587, 0.3257]], "relaxed_in": "r²SCAN", "starting_structure": "a measured one from the Crystallography Open Database"}, "ground_state": {"method": "r²SCAN", "program": "dft", "energy_above_hull_meV_per_atom": 0, "magnetic_order": "ferromagnetic"}, "notes_on_the_results": {"notes": ["As the potential relaxes it, without DFT, the interstitial is a pair of Al atoms 2.37 Å apart, in place of one on a site of Al1.", "The path passes a resting place that DFT didn't calculate, and that the potential, on a structure that it alone relaxed, puts within 0.04 eV of the lowest form. If DFT had it lower than that form, the barrier would be higher by the difference. The path also needs 1 other kind of hop, with a lower saddle, which this calculation left to the potential.", "In the potential, and before any correction for the cell's size, the limiting hop has a resting place on the way, 0.09 eV below the saddle.", "The supercell's net moment is 6.0 μB with the interstitial at rest, and 5.9 at the saddle. Each was started from one pattern of spins, and other states of the spins or orbitals, which weren't searched, could shift the barrier.", "On the potential's interstitial and saddle, r²SCAN found forces of 0.06 eV/Å (rms). Relaxing them in r²SCAN moved atoms by up to 0.10 Å. That took 1 step for the interstitial and 1 step for the saddle.", "Of 10 candidate hops, the potential has a finished band for 7. With no correction for the cell's size, it has the limiting hop's top at 0.13 eV. The lowest hops that this calculation left to the potential are one in which 4 atoms move together, by 2.10, 2.09, 1.19 and 1.18 Å, with its top at 0.07 eV; one in which 4 atoms move, but not in step, by 2.75, 2.74, 1.19 and 1.18 Å, at 0.12 eV. Those with no finished band include one in which 4 atoms move, by 3.28, 3.28, 1.18 and 1.18 Å, whose roughly relaxed middle lies at 1.99 eV.", "The easiest path, which crosses the crystal in the (111) plane, takes 0.02 eV, by a calculation that rests partly on structures which only the potential relaxed.", "PET-OMat takes no spins as input, and learned mostly from parallel ones. PET-OMat learned Yb at one fixed valence.", "In the supercell the potential has 0.07 eV for the saddle that limits its own easiest path, and on the same structures, with no atom moved, a second potential, MACE-MPA-0, has −0.04 eV."]}, "run_times": {"this_property": ["The learned potential PET-OMat, relaxations and nudged elastic bands for an interstitial's hops, then single points of the smaller cell in MACE-MPA-0 (47 atoms, at least 7 paths, minima and saddles relaxed again with 277 atoms): 3.7 min on 16 vCPUs (AMD EPYC).", "The learned potential PET-OMat, finite-difference Hessian to precondition DFT's steps, 3 runs (47 atoms): 19 to 37 s each on 4 vCPUs, summing to 76 s.", "r²SCAN single point, 6 runs (47 atoms, 4×4×4 k-mesh, spin-polarised): 27 s to 2.9 min each on 16 vCPUs, summing to 11 min.", "Together these used 3.9 vCPU-hours."]}}